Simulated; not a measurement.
{"formula": "Pd5Cu", "space_group": "C2/m", "property": "relaxed structure and formation energy", "method": {"name": "r²SCAN", "program": "dft", "known_error": "On alloys and other crystals with few anions or none in our tests, it missed measured formation enthalpies by 0.05 eV per atom and volumes by 1.5% on average. Its competing phases and elements may have used any of our builds. Put on one zero, their energies agreed within 0.13 meV per atom in nine of ten, but about one magnetic run in fifty ended in another state."}, "notes": ["A learned potential took the relaxation's first steps, and DFT finished it. No distortion of lower symmetry was looked for, except any that an order of spins or orbitals brings, so the crystal may be unstable against one.", "The hull is built from a list of measured and predicted phases of these elements, in the same method. Most of those were relaxed by a learned potential and then loosely by DFT, which in a few left the potential's cell as it was.", "In our tests the cohesive energies of 22 transition metals missed by 0.4 eV per atom on average, and a compound carries its elements' errors in proportion.", "The states at the Fermi level are averaged over about 0.1 eV.", "A label such as Pd1 counts that element's sites, in the structure's order.", "The formation energy is relative to fcc Pd (ferromagnetic in r²SCAN, unlike the real metal; the moments lower that metal by about 10 meV per Pd atom) and fcc Cu."], "caution": "Some of these results are doubtful; see the notes after them.", "structure": {"cell": {"a": 4.734, "b": 8.219, "c": 4.726, "beta": 109.37}, "sites": [["Pd", "2a", 0, 0, 0], ["Pd", "4g", 0, 0.336, 0], ["Pd", "4h", 0, 0.1664, 0.5], ["Cu", "2d", 0, 0.5, 0.5]], "relaxed_in": "r²SCAN", "before_relaxation": {"source": "a calculated one from the Alexandria database", "space_group": "C2/m", "cell": {"a": 4.78, "b": 8.301, "c": 4.8, "beta": 109.6}, "sites": [["Pd", "2a", 0, 0, 0], ["Pd", "4g", 0, 0.3357, 0], ["Pd", "4h", 0, 0.1662, 0.5], ["Cu", "2d", 0, 0.5, 0.5]]}}, "values": {"formation_energy_eV_per_atom": -0.031, "energy_above_hull_meV_per_atom": 11, "cohesive_energy_eV_per_atom": 4.1, "band_gap_eV": 0.0, "states_at_fermi_level_per_eV_per_atom": 1.17, "unenhanced_sommerfeld_coefficient_mJ_per_K2_per_mol_of_atoms": 2.76, "density_g_per_cm3": 11.4, "volume_Å3_per_atom": 14.46, "magnetic_order": "ferromagnetic", "kind_of_order_is_decided_in_this_method": true, "net_moment_μB_per_formula_unit": 1.37, "dimensions_of_bonding": 3, "is_polar": false, "nearest_neighbours_Å": {"Pd–Pd": 2.7, "Pd–Cu": 2.72}, "neighbours": {"Pd1": "10 Pd (4 at 2.72, 4 at 2.73 and 2 at 2.76 Å) and 2 Cu at 2.73 Å [cuboctahedron]", "Pd2": "10 Pd at 2.70 to 2.76 Å and 2 Cu at 2.72 Å [cuboctahedron]", "Pd3": "9 Pd (5 at 2.73 and 4 at 2.74 Å) and 3 Cu (2 at 2.73 and 1 at 2.74 Å) [cuboctahedron]", "Cu": "12 Pd (4 at 2.72, 6 at 2.73 and 2 at 2.74 Å) [cuboctahedron]"}, "lowest_mixture_of_other_formulas": [{"formula": "Pd", "share_of_atoms": 0.667}, {"formula": "PdCu", "space_group": "Pm-3m", "share_of_atoms": 0.333, "formation_energy_eV_per_atom": -0.124, "structure_is_from": "the Materials Project"}], "energy_above_that_mixture_meV_per_atom": 11}, "notes_on_the_results": {"notes": ["Another structure of this formula, one from Alexandria in space group Cmmm, lies 10 meV per atom below the crystal. That structure has a formation energy of −0.041 eV per atom and 14.4 Å³ per atom, and is listed with 6 atoms in its primitive cell. On its own mesh of k-points, that structure's gap is zero in r²SCAN.", "DFT often gives a metal weak moments that the real one lacks, so this one's may not be real."]}, "run_times": {"relaxation_and_ground_state": ["The learned potential PET-MAD, first guess at the structure, which DFT may not use (6 atoms): 9 s on 4 vCPUs (Intel Xeon).", "r²SCAN single point, 9 runs (6 atoms): from 11 s (5×5×5 k-mesh, spin-polarised) to 33 s (525 k-points, spin-polarised, light settings) on 4 vCPUs (AMD EPYC), summing to 3.3 min.", "r²SCAN single point (6 atoms, 972 k-points, spin-polarised): 14 s on 16 vCPUs (AMD EPYC).", "r²SCAN relaxation, 2 runs (6 atoms): 14 s (972 k-points, 6 steps) and 16 s (8×8×8 k-mesh, spin-polarised, 4 steps) on 16 vCPUs (AMD EPYC).", "r²SCAN single point with band energies (6 atoms, 972 k-points, bands at 654 k-points, spin-polarised): 24 s on 16 vCPUs (AMD EPYC).", "Together these used 32 vCPU-minutes."]}}